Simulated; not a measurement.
{"formula": "CsK3Na2Bi2", "space_group": "P3m1", "property": "spin–orbit splittings at the band edges", "method": {"name": "r²SCAN with spin–orbit coupling", "program": "dft", "known_error": "In our tests on 11 semiconductors with no atom heavier than tellurium, r²SCAN's split-off energies were typically 5% under the measured ones (in Carrier and Wei, arXiv:cond-mat/0403409), while its gaps are usually too narrow, and its spin splittings have had only one test against measurement (Sakano et al., arXiv:1205.3005)."}, "notes": ["The bands, and so the gap, were made self-consistent with spin–orbit coupling, with no atom moved.", "The remaining notes are on the crystal's structure and ground state.", "Without spin–orbit coupling, the gap in r²SCAN+rVV10 of a compound of Pb, Bi or Po can be far wider than the real one, as it is in PbTe and Bi₂Te₃.", "With spin–orbit coupling a gap in r²SCAN+rVV10 is usually too narrow, so it needn't be nearer the real one than the gap without."], "structure": {"cell": {"a": 5.724, "c": 11.548}, "sites": [["Cs", "1a", 0, 0, 0], ["K", "1a", 0, 0, 0.3317], ["K", "1b", "1/3", "2/3", 0.497], ["K", "1b", "1/3", "2/3", 0.8176], ["Na", "1c", "2/3", "1/3", 0.1872], ["Na", "1c", "2/3", "1/3", 0.6516], ["Bi", "1a", 0, 0, 0.6552], ["Bi", "1b", "1/3", "2/3", 0.1778]], "relaxed_in": "r²SCAN+rVV10", "starting_structure": "a calculated one from the Open Quantum Materials Database"}, "values": {"r²SCAN_gap_without_the_coupling_eV": 0.42, "r²SCAN_gap_with_the_coupling_eV": 0.0}, "ground_state": {"method": "r²SCAN+rVV10", "program": "dft", "energy_above_hull_meV_per_atom": 24, "magnetic_order": "none"}, "notes_on_the_results": {"notes": ["With the coupling any gap is under 0.05 eV in this functional, so there are no band edges to tell of."]}, "run_times": {"this_property": ["r²SCAN single point, 2 runs (8 atoms): 6 s (36 k-points) and 11 s (196 k-points) on 4 vCPUs (AMD EPYC).", "r²SCAN single point with band energies, 2 runs (8 atoms, 72 k-points): 10 s (bands at 3 k-points) and 22 s (bands at 68 k-points) on 4 vCPUs.", "r²SCAN+SOC single point with band energies (8 atoms, 75 k-points, with a search for the band edges over many further k-points): 38 s on 16 vCPUs (AMD EPYC).", "Together these used 13 vCPU-minutes."]}}